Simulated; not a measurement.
{"material": "amorphous Al₀.₇Sc₀.₃O₁.₂₉N₀.₁₄ on GaN", "family": "amorphous insulators on GaN and silicon carbide", "design": {"channel": "GaN", "host": "Al", "guest": "Sc", "share": 0.3, "nitrogen": 0.1}, "what": "one periodic stack of amorphous Al₀.₇Sc₀.₃O₁.₂₉N₀.₁₄ and GaN(0001), with two interfaces", "formula": "Al35Ga120Sc15H18N128O72", "method": "Quenched from the melt with the learned potential PET-MAD, and partly relaxed in r²SCAN with the channel's inner planes held. The barriers use this stack's line-up, HSE06 edges for the channel, and dielectric-dependent PBE0 edges for the vibrating glass. The channel is two mirrored halves, whose backs are capped with hydrogen and face each other across a gap.", "check_against_measurements": {"summary": "Barriers for holes were compared with 18 photoemission values from three groups, mostly of simple oxides on GaN. A change of insulator within one group's values was 0.63 eV off, against 1.03 eV for predicting no change, but among the metal oxides alone it was hardly better than predicting no change. Barriers for electrons failed the same check (1.6 eV off, no better than no change), and oxynitrides, the interface's own dipole and the other properties are unchecked.", "properties": {"barrier for holes": {"bar": "missed, with an error in a change of 0.63 eV, where 0.5 was allowed and predicting no change gives 1.03", "least_change_taken_as_resolved": "0.65 eV"}}, "failed": {"barrier for electrons": "an error in a change of 1.63 eV, against a bar of 0.50 and 1.60 for predicting no change"}}, "known_limit": "Against 12 measured cases on GaN and SiC, ten of this method's conduction edges were within about 0.8 eV, as often high as low. MgO's was about 3 eV too low, and that of an oxide of Al and Ti 1.5 eV too high. So a change in the barrier for electrons between insulators was no better than predicting none.", "caveats": ["By our own rule, a cell is partly crystallised if its cations' strongest Bragg peak is over half a perfect crystal's. Glassy ones have 0.15 to 0.4 of it, and some lie between.", "The hybrid's gaps of these glasses can miss those of real films by about 2 eV either way. Silica's is 9.9 eV against a measured 8.9 (Afanas'ev and Stesmans, 2000), and MgO's barriers on GaN are 2.3 eV for holes and 0.1 for electrons, against a measured 1.2 and 2.8 (Supardan and colleagues, 2019)."], "against_photoemission": "This very pair wasn't compared. In the check's Al₂O₃ on GaN, the insulator's conduction edge over the channel's valence edge is 0.13 eV above the median of 3 series of measurements (whose values span 0.8 eV), and the barrier for holes is within 0.1 eV of the median of 2 series of measurements (whose values span 0.8 eV). Nitrogen moves the valence edge, and this design may miss by another amount.", "quench_ps": 13.8, "partly_crystallised": false, "strongest_bragg_peak_of_the_cations": 0.247, "barriers_ev": {"electrons": 2.54, "holes": 0.273}, "r2scan_gap_at_one_k_point_ev": 1.25, "largest_force_left_ev_angstrom": 0.058, "structure_from_learned_potential": {"lattice_angstrom": [[9.567, 5.524, 0.0], [-9.567, 5.524, 0.0], [0.0, 0.0, 45.713]], "sites_fractional": [["Ga", 0.9996, 0.5013, 0.6129], ["Ga", 0.1791, 0.8377, 0.6153], ["Ga", 0.0063, 0.0056, 0.6129], ["Ga", 0.1669, 0.3377, 0.6129], ["Ga", 0.3338, 0.6648, 0.6126], ["Ga", 0.3371, 0.1676, 0.6158], ["Ga", 0.5, 0.5053, 0.612], ["Ga", 0.673, 0.8401, 0.6114], ["Ga", 0.5005, 0.9991, 0.6141], ["Ga", 0.6686, 0.3366, 0.6135], ["Ga", 0.8384, 0.6704, 0.6111], ["Ga", 0.8397, 0.1684, 0.6141], ["N", 0.1678, 0.6668, 0.5997], ["N", 0.3405, 0.0065, 0.5992], ["N", 0.1747, 0.1733, 0.5998], ["N", 0.3327, 0.5005, 0.5986], ["N", 0.5012, 0.8333, 0.5997], ["N", 0.5011, 0.3365, 0.6009], ["N", 0.6714, 0.6713, 0.5986], ["N", 0.8398, 0.0037, 0.5984], ["N", 0.6698, 0.1679, 0.6012], ["N", 0.8337, 0.5013, 0.5989], ["N", 0.0089, 0.8374, 0.601], ["N", 0.9986, 0.3354, 0.5989], ["Ga", 0.1666, 0.6669, 0.557], ["Ga", 0.3342, 0.0012, 0.557], ["Ga", 0.1686, 0.168, 0.5572], ["Ga", 0.3327, 0.4998, 0.5563], ["Ga", 0.4998, 0.8334, 0.5568], ["Ga", 0.4994, 0.3328, 0.5574], ["Ga", 0.6672, 0.6672, 0.5562], ["Ga", 0.8347, 0.0009, 0.5563], ["Ga", 0.6672, 0.1665, 0.5576], ["Ga", 0.8333, 0.4996, 0.5564], ["Ga", 0.0023, 0.8346, 0.5573], ["Ga", 0.9995, 0.3333, 0.5566], ["N", 0.0, 0.5, 0.543], ["N", 0.1667, 0.8333, 0.543], ["N", 0.0, 0.0, 0.543], ["N", 0.1667, 0.3333, 0.543], ["N", 0.3333, 0.6667, 0.543], ["N", 0.3333, 0.1667, 0.543], ["N", 0.5, 0.5, 0.543], ["N", 0.6667, 0.8333, 0.543], ["N", 0.5, 0.0, 0.543], ["N", 0.6667, 0.3333, 0.543], ["N", 0.8333, 0.6667, 0.543], ["N", 0.8333, 0.1667, 0.543], ["Ga", 0.0, 0.5, 0.5002], ["Ga", 0.1667, 0.8333, 0.5002], ["Ga", 0.0, 0.0, 0.5002], ["Ga", 0.1667, 0.3333, 0.5002], ["Ga", 0.3333, 0.6667, 0.5002], ["Ga", 0.3333, 0.1667, 0.5002], ["Ga", 0.5, 0.5, 0.5002], ["Ga", 0.6667, 0.8333, 0.5002], ["Ga", 0.5, 0.0, 0.5002], ["Ga", 0.6667, 0.3333, 0.5002], ["Ga", 0.8333, 0.6667, 0.5002], ["Ga", 0.8333, 0.1667, 0.5002], ["N", 0.1667, 0.6667, 0.4861], ["N", 0.3333, 1.0, 0.4861], ["N", 0.1667, 0.1667, 0.4861], ["N", 0.3333, 0.5, 0.4861], ["N", 0.5, 0.8333, 0.4861], ["N", 0.5, 0.3333, 0.4861], ["N", 0.6667, 0.6667, 0.4861], ["N", 0.8333, 1.0, 0.4861], ["N", 0.6667, 0.1667, 0.4861], ["N", 0.8333, 0.5, 0.4861], ["N", 0.0, 0.8333, 0.4861], ["N", 1.0, 0.3333, 0.4861], ["Ga", 0.1667, 0.6667, 0.4433], ["Ga", 0.3333, 1.0, 0.4433], ["Ga", 0.1667, 0.1667, 0.4433], ["Ga", 0.3333, 0.5, 0.4433], ["Ga", 0.5, 0.8333, 0.4433], ["Ga", 0.5, 0.3333, 0.4433], ["Ga", 0.6667, 0.6667, 0.4433], ["Ga", 0.8333, 1.0, 0.4433], ["Ga", 0.6667, 0.1667, 0.4433], ["Ga", 0.8333, 0.5, 0.4433], ["Ga", 0.0, 0.8333, 0.4433], ["Ga", 1.0, 0.3333, 0.4433], ["N", 0.0, 0.5, 0.4293], ["N", 0.1667, 0.8333, 0.4293], ["N", 0.0, 0.0, 0.4293], ["N", 0.1667, 0.3333, 0.4293], ["N", 0.3333, 0.6667, 0.4293], ["N", 0.3333, 0.1667, 0.4293], ["N", 0.5, 0.5, 0.4293], ["N", 0.6667, 0.8333, 0.4293], ["N", 0.5, 0.0, 0.4293], ["N", 0.6667, 0.3333, 0.4293], ["N", 0.8333, 0.6667, 0.4293], ["N", 0.8333, 0.1667, 0.4293], ["Ga", 0.0, 0.5, 0.3865], ["Ga", 0.1667, 0.8333, 0.3865], ["Ga", 0.0, 0.0, 0.3865], ["Ga", 0.1667, 0.3333, 0.3865], ["Ga", 0.3333, 0.6667, 0.3865], ["Ga", 0.3333, 0.1667, 0.3865], ["Ga", 0.5, 0.5, 0.3865], ["Ga", 0.6667, 0.8333, 0.3865], ["Ga", 0.5, 0.0, 0.3865], ["Ga", 0.6667, 0.3333, 0.3865], ["Ga", 0.8333, 0.6667, 0.3865], ["Ga", 0.8333, 0.1667, 0.3865], ["N", 0.1667, 0.6667, 0.3725], ["N", 0.3333, 1.0, 0.3725], ["N", 0.1667, 0.1667, 0.3725], ["N", 0.3333, 0.5, 0.3725], ["N", 0.5, 0.8333, 0.3725], ["N", 0.5, 0.3333, 0.3725], ["N", 0.6667, 0.6667, 0.3725], ["N", 0.8333, 1.0, 0.3725], ["N", 0.6667, 0.1667, 0.3725], ["N", 0.8333, 0.5, 0.3725], ["N", 0.0, 0.8333, 0.3725], ["N", 1.0, 0.3333, 0.3725], ["H", 0.3333, 1.0, 0.3502], ["H", 0.1667, 0.1667, 0.3502], ["H", 0.3333, 0.5, 0.3502], ["H", 0.5, 0.8333, 0.3502], ["H", 0.6667, 0.6667, 0.3502], ["H", 0.6667, 0.1667, 0.3502], ["H", 0.8333, 0.5, 0.3502], ["H", 0.0, 0.8333, 0.3502], ["H", 1.0, 0.3333, 0.3502], ["Ga", 0.9918, 0.4892, 0.9998], ["Ga", 0.1693, 0.83, 0.9994], ["Ga", 0.0047, 0.9996, 0.0003], ["Ga", 0.1634, 0.3265, 0.0026], ["Ga", 0.3223, 0.6566, 0.9989], ["Ga", 0.3365, 0.1686, 0.0011], ["Ga", 0.5095, 0.5025, 0.0002], ["Ga", 0.6652, 0.8301, 0.0023], ["Ga", 0.4994, 0.9964, 0.0004], ["Ga", 0.6623, 0.3316, 0.9997], ["Ga", 0.8375, 0.6703, 0.9993], ["Ga", 0.829, 0.1602, 1.0], ["N", 0.1599, 0.6589, 0.014], ["N", 0.3345, 0.9993, 0.0136], ["N", 0.1676, 0.1632, 0.0154], ["N", 0.3362, 0.4973, 0.0126], ["N", 0.4929, 0.8248, 0.0135], ["N", 0.5007, 0.334, 0.0149], ["N", 0.6719, 0.669, 0.0151], ["N", 0.8356, 0.9979, 0.0135], ["N", 0.6644, 0.1641, 0.0142], ["N", 0.8296, 0.5003, 0.0133], ["N", 0.0039, 0.8333, 0.014], ["N", 0.9958, 0.3254, 0.0148], ["Ga", 0.1657, 0.6657, 0.0566], ["Ga", 0.3334, 0.9998, 0.0567], ["Ga", 0.1668, 0.1659, 0.0576], ["Ga", 0.3345, 0.5004, 0.0565], ["Ga", 0.4984, 0.8319, 0.0568], ["Ga", 0.5005, 0.3336, 0.0572], ["Ga", 0.6679, 0.6668, 0.0574], ["Ga", 0.8345, 0.0005, 0.0569], ["Ga", 0.6665, 0.1667, 0.0568], ["Ga", 0.8328, 0.5004, 0.0564], ["Ga", 0.0005, 0.8331, 0.0567], ["Ga", 0.999, 0.3324, 0.0572], ["N", 0.0, 0.5, 0.0708], ["N", 0.1667, 0.8333, 0.0708], ["N", 0.0, 0.0, 0.0708], ["N", 0.1667, 0.3333, 0.0708], ["N", 0.3333, 0.6667, 0.0708], ["N", 0.3333, 0.1667, 0.0708], ["N", 0.5, 0.5, 0.0708], ["N", 0.6667, 0.8333, 0.0708], ["N", 0.5, 0.0, 0.0708], ["N", 0.6667, 0.3333, 0.0708], ["N", 0.8333, 0.6667, 0.0708], ["N", 0.8333, 0.1667, 0.0708], ["Ga", 0.0, 0.5, 0.1136], ["Ga", 0.1667, 0.8333, 0.1136], ["Ga", 0.0, 0.0, 0.1136], ["Ga", 0.1667, 0.3333, 0.1136], ["Ga", 0.3333, 0.6667, 0.1136], ["Ga", 0.3333, 0.1667, 0.1136], ["Ga", 0.5, 0.5, 0.1136], ["Ga", 0.6667, 0.8333, 0.1136], ["Ga", 0.5, 0.0, 0.1136], ["Ga", 0.6667, 0.3333, 0.1136], ["Ga", 0.8333, 0.6667, 0.1136], ["Ga", 0.8333, 0.1667, 0.1136], ["N", 0.1667, 0.6667, 0.1276], ["N", 0.3333, 1.0, 0.1276], ["N", 0.1667, 0.1667, 0.1276], ["N", 0.3333, 0.5, 0.1276], ["N", 0.5, 0.8333, 0.1276], ["N", 0.5, 0.3333, 0.1276], ["N", 0.6667, 0.6667, 0.1276], ["N", 0.8333, 1.0, 0.1276], ["N", 0.6667, 0.1667, 0.1276], ["N", 0.8333, 0.5, 0.1276], ["N", 0.0, 0.8333, 0.1276], ["N", 1.0, 0.3333, 0.1276], ["Ga", 0.1667, 0.6667, 0.1704], ["Ga", 0.3333, 1.0, 0.1704], ["Ga", 0.1667, 0.1667, 0.1704], ["Ga", 0.3333, 0.5, 0.1704], ["Ga", 0.5, 0.8333, 0.1704], ["Ga", 0.5, 0.3333, 0.1704], ["Ga", 0.6667, 0.6667, 0.1704], ["Ga", 0.8333, 1.0, 0.1704], ["Ga", 0.6667, 0.1667, 0.1704], ["Ga", 0.8333, 0.5, 0.1704], ["Ga", 0.0, 0.8333, 0.1704], ["Ga", 1.0, 0.3333, 0.1704], ["N", 0.0, 0.5, 0.1844], ["N", 0.1667, 0.8333, 0.1844], ["N", 0.0, 0.0, 0.1844], ["N", 0.1667, 0.3333, 0.1844], ["N", 0.3333, 0.6667, 0.1844], ["N", 0.3333, 0.1667, 0.1844], ["N", 0.5, 0.5, 0.1844], ["N", 0.6667, 0.8333, 0.1844], ["N", 0.5, 0.0, 0.1844], ["N", 0.6667, 0.3333, 0.1844], ["N", 0.8333, 0.6667, 0.1844], ["N", 0.8333, 0.1667, 0.1844], ["Ga", 0.0, 0.5, 0.2273], ["Ga", 0.1667, 0.8333, 0.2273], ["Ga", 0.0, 0.0, 0.2273], ["Ga", 0.1667, 0.3333, 0.2273], ["Ga", 0.3333, 0.6667, 0.2273], ["Ga", 0.3333, 0.1667, 0.2273], ["Ga", 0.5, 0.5, 0.2273], ["Ga", 0.6667, 0.8333, 0.2273], ["Ga", 0.5, 0.0, 0.2273], ["Ga", 0.6667, 0.3333, 0.2273], ["Ga", 0.8333, 0.6667, 0.2273], ["Ga", 0.8333, 0.1667, 0.2273], ["N", 0.1667, 0.6667, 0.2413], ["N", 0.3333, 1.0, 0.2413], ["N", 0.1667, 0.1667, 0.2413], ["N", 0.3333, 0.5, 0.2413], ["N", 0.5, 0.8333, 0.2413], ["N", 0.5, 0.3333, 0.2413], ["N", 0.6667, 0.6667, 0.2413], ["N", 0.8333, 1.0, 0.2413], ["N", 0.6667, 0.1667, 0.2413], ["N", 0.8333, 0.5, 0.2413], ["N", 0.0, 0.8333, 0.2413], ["N", 1.0, 0.3333, 0.2413], ["H", 0.3333, 1.0, 0.2636], ["H", 0.1667, 0.1667, 0.2636], ["H", 0.3333, 0.5, 0.2636], ["H", 0.5, 0.8333, 0.2636], ["H", 0.6667, 0.6667, 0.2636], ["H", 0.6667, 0.1667, 0.2636], ["H", 0.8333, 0.5, 0.2636], ["H", 0.0, 0.8333, 0.2636], ["H", 1.0, 0.3333, 0.2636], ["Sc", 0.5035, 0.3567, 0.9339], ["Sc", 0.5389, 0.1884, 0.6798], ["O", 0.9771, 0.5743, 0.811], ["O", 0.502, 0.2393, 0.7188], ["O", 0.063, 0.359, 0.8014], ["O", 0.5512, 0.6472, 0.7603], ["Al", 0.1157, 0.2493, 0.7812], ["O", 0.7086, 0.9064, 0.7652], ["O", 0.9515, 0.9403, 0.8534], ["O", 0.5316, 0.2239, 0.8457], ["Al", 0.4538, 0.5995, 0.843], ["N", 0.623, 0.7708, 0.8469], ["O", 0.9722, 0.143, 0.7554], ["O", 0.51, 0.5617, 0.6503], ["O", 0.8031, 0.2935, 0.9094], ["O", 0.9538, 0.4392, 0.9615], ["O", 0.6041, 0.6533, 0.6978], ["Sc", 0.3697, 0.8734, 0.7736], ["O", 0.6516, 0.3129, 0.9592], ["Al", 0.7947, 0.517, 0.8016], ["O", 0.034, 0.7243, 0.7462], ["O", 0.6142, 0.9143, 0.9076], ["O", 0.1356, 0.3508, 0.652], ["Sc", 0.1303, 0.5123, 0.6799], ["Al", 0.0338, 0.8552, 0.9442], ["O", 0.7564, 0.5113, 0.7621], ["N", 0.2634, 0.3645, 0.7569], ["Al", 0.9753, 0.4251, 0.8992], ["O", 0.9762, 0.4347, 0.8604], ["Al", 0.649, 0.9632, 0.9436], ["O", 0.7996, 0.0034, 0.706], ["Al", 0.7977, 0.3007, 0.9471], ["O", 0.2928, 0.6612, 0.7685], ["O", 0.3695, 0.4366, 0.9255], ["Al", 0.1785, 0.0585, 0.6755], ["Sc", 0.6355, 0.8078, 0.7243], ["O", 0.6878, 0.1475, 0.6935], ["O", 0.2171, 0.8505, 0.8009], ["O", 0.0948, 0.9093, 0.908], ["O", 0.6684, 0.8286, 0.9613], ["Al", 0.3516, 0.8176, 0.6721], ["O", 0.23, 0.1896, 0.9074], ["Sc", 0.6061, 0.1675, 0.8836], ["O", 0.8509, 0.1355, 0.6539], ["O", 0.7795, 0.1329, 0.9593], ["O", 0.8132, 0.0914, 0.8106], ["Al", 0.8263, 0.5071, 0.6681], ["O", 0.0061, 0.3118, 0.7036], ["Al", 0.6807, 0.6866, 0.6634], ["Al", 0.0448, 0.8711, 0.8711], ["Al", 0.3752, 0.5484, 0.7712], ["O", 0.9413, 0.6995, 0.8621], ["O", 0.6944, 0.8491, 0.6525], ["Al", 0.1883, 0.1776, 0.9452], ["O", 0.8631, 0.7297, 0.9582], ["O", 0.1266, 0.1308, 0.8048], ["Al", 0.1534, 0.6657, 0.9372], ["N", 0.2199, 0.0066, 0.8555], ["Al", 0.3532, 0.9293, 0.9367], ["O", 0.2015, 0.7112, 0.8487], ["Al", 0.3206, 0.9245, 0.8348], ["Al", 0.233, 0.4535, 0.9402], ["Al", 0.8087, 0.0861, 0.773], ["Al", 0.6938, 0.6933, 0.9445], ["Sc", 0.0486, 0.8429, 0.7828], ["O", 0.321, 0.948, 0.7381], ["O", 0.7598, 0.1885, 0.7504], ["Al", 0.5667, 0.3919, 0.8573], ["O", 0.44, 0.924, 0.8631], ["Sc", 0.1649, 0.5673, 0.8033], ["O", 0.1515, 0.3007, 0.9623], ["Al", 0.026, 0.1908, 0.6705], ["Al", 0.1091, 0.0958, 0.8412], ["Al", 0.1655, 0.8194, 0.7194], ["Sc", 0.2691, 0.3876, 0.8839], ["Al", 0.4363, 0.6186, 0.6803], ["O", 0.4324, 0.4319, 0.8545], ["N", 0.8423, 0.7383, 0.7978], ["O", 0.1217, 0.4087, 0.9099], ["O", 0.253, 0.6022, 0.9593], ["Sc", 0.6325, 0.9669, 0.8354], ["O", 0.5839, 0.5303, 0.9622], ["O", 0.1025, 0.9132, 0.6994], ["O", 0.8107, 0.6498, 0.6525], ["N", 0.3871, 0.6259, 0.8786], ["Sc", 0.9364, 0.2518, 0.8383], ["O", 0.3454, 0.1503, 0.6572], ["Al", 0.6866, 0.9998, 0.6724], ["O", 0.6747, 0.3537, 0.6546], ["O", 0.0254, 0.5926, 0.911], ["Sc", 0.992, 0.9969, 0.7262], ["O", 0.6771, 0.6939, 0.9075], ["O", 0.5808, 0.3501, 0.8947], ["O", 0.7368, 0.1414, 0.8591], ["O", 0.7166, 0.3251, 0.798], ["O", 0.0405, 0.0454, 0.6523], ["O", 0.4084, 0.072, 0.9126], ["O", 0.355, 0.5607, 0.8107], ["O", 0.6999, 0.5169, 0.8346], ["Sc", 0.7914, 0.7386, 0.8405], ["Sc", 0.6557, 0.3043, 0.7533], ["Al", 0.5542, 0.1845, 0.8092], ["O", 0.3249, 0.6567, 0.654], ["Al", 0.8559, 0.6326, 0.7347], ["N", 0.1416, 0.1709, 0.7009], ["O", 0.0998, 0.2389, 0.8575], ["O", 0.8316, 0.5247, 0.7052], ["O", 0.0509, 0.0138, 0.9594], ["O", 0.2394, 0.8616, 0.6525], ["Al", 0.3289, 0.7518, 0.8778], ["Al", 0.2644, 0.0618, 0.894], ["Al", 0.5821, 0.7572, 0.8885], ["O", 0.8199, 0.7777, 0.7367], ["O", 0.4694, 0.2033, 0.7768], ["O", 0.4965, 0.9632, 0.9596], ["O", 0.9761, 0.5083, 0.6535], ["O", 0.2911, 0.4972, 0.7005], ["N", 0.4914, 0.9947, 0.8082], ["N", 0.1762, 0.8267, 0.9579], ["Al", 0.0135, 0.603, 0.8494], ["O", 0.4946, 0.8097, 0.6945], ["O", 0.2977, 0.7825, 0.9141], ["Sc", 0.3288, 0.146, 0.7461], ["O", 0.3444, 0.2003, 0.9612], ["Al", 0.8323, 0.1816, 0.7162], ["Al", 0.1932, 0.3369, 0.7196], ["Al", 0.727, 0.7543, 0.7724], ["O", 0.5186, 0.985, 0.6553], ["O", 0.2091, 0.7119, 0.6987], ["O", 0.1239, 0.0072, 0.7559]]}, "structure_after_r2scan": {"lattice_angstrom": [[9.567, 5.524, 0.0], [-9.567, 5.524, 0.0], [0.0, 0.0, 45.713]], "sites_fractional": [["Ga", 0.9968, 0.5014, 0.6135], ["Ga", 0.1768, 0.8373, 0.6153], ["Ga", 0.004, 0.0061, 0.6128], ["Ga", 0.1639, 0.3383, 0.6132], ["Ga", 0.3307, 0.6644, 0.6135], ["Ga", 0.3347, 0.1676, 0.6159], ["Ga", 0.4971, 0.5053, 0.6125], ["Ga", 0.67, 0.84, 0.6121], ["Ga", 0.4974, 0.9988, 0.6149], ["Ga", 0.667, 0.3376, 0.6141], ["Ga", 0.8352, 0.6707, 0.6117], ["Ga", 0.8367, 0.1682, 0.614], ["N", 0.1653, 0.6659, 0.5998], ["N", 0.3386, 0.0068, 0.5992], ["N", 0.1728, 0.1743, 0.5997], ["N", 0.3304, 0.5009, 0.5988], ["N", 0.4984, 0.8332, 0.6001], ["N", 0.4994, 0.337, 0.6011], ["N", 0.6686, 0.6715, 0.5988], ["N", 0.8369, 0.0032, 0.5984], ["N", 0.667, 0.1682, 0.6014], ["N", 0.8316, 0.5023, 0.5991], ["N", 0.0064, 0.8373, 0.6011], ["N", 0.9958, 0.3358, 0.5989], ["Ga", 0.1664, 0.6667, 0.5573], ["Ga", 0.3343, 0.0013, 0.5572], ["Ga", 0.1687, 0.1684, 0.5573], ["Ga", 0.3324, 0.5, 0.5566], ["Ga", 0.4993, 0.8334, 0.5572], ["Ga", 0.4992, 0.333, 0.5577], ["Ga", 0.6669, 0.6674, 0.5565], ["Ga", 0.8341, 0.0007, 0.5565], ["Ga", 0.6666, 0.1665, 0.5579], ["Ga", 0.8332, 0.4998, 0.5567], ["Ga", 0.0019, 0.8344, 0.5575], ["Ga", 0.9992, 0.3336, 0.5568], ["N", 0.0, 0.5, 0.543], ["N", 0.1667, 0.8333, 0.543], ["N", 0.0, 0.0, 0.543], ["N", 0.1667, 0.3333, 0.543], ["N", 0.3333, 0.6667, 0.543], ["N", 0.3333, 0.1667, 0.543], ["N", 0.5, 0.5, 0.543], ["N", 0.6667, 0.8333, 0.543], ["N", 0.5, 0.0, 0.543], ["N", 0.6667, 0.3333, 0.543], ["N", 0.8333, 0.6667, 0.543], ["N", 0.8333, 0.1667, 0.543], ["Ga", 0.0, 0.5, 0.5002], ["Ga", 0.1667, 0.8333, 0.5002], ["Ga", 0.0, 0.0, 0.5002], ["Ga", 0.1667, 0.3333, 0.5002], ["Ga", 0.3333, 0.6667, 0.5002], ["Ga", 0.3333, 0.1667, 0.5002], ["Ga", 0.5, 0.5, 0.5002], ["Ga", 0.6667, 0.8333, 0.5002], ["Ga", 0.5, 0.0, 0.5002], ["Ga", 0.6667, 0.3333, 0.5002], ["Ga", 0.8333, 0.6667, 0.5002], ["Ga", 0.8333, 0.1667, 0.5002], ["N", 0.1667, 0.6667, 0.4861], ["N", 0.3333, 1.0, 0.4861], ["N", 0.1667, 0.1667, 0.4861], ["N", 0.3333, 0.5, 0.4861], ["N", 0.5, 0.8333, 0.4861], ["N", 0.5, 0.3333, 0.4861], ["N", 0.6667, 0.6667, 0.4861], ["N", 0.8333, 1.0, 0.4861], ["N", 0.6667, 0.1667, 0.4861], ["N", 0.8333, 0.5, 0.4861], ["N", 0.0, 0.8333, 0.4861], ["N", 1.0, 0.3333, 0.4861], ["Ga", 0.1667, 0.6667, 0.4433], ["Ga", 0.3333, 1.0, 0.4433], ["Ga", 0.1667, 0.1667, 0.4433], ["Ga", 0.3333, 0.5, 0.4433], ["Ga", 0.5, 0.8333, 0.4433], ["Ga", 0.5, 0.3333, 0.4433], ["Ga", 0.6667, 0.6667, 0.4433], ["Ga", 0.8333, 1.0, 0.4433], ["Ga", 0.6667, 0.1667, 0.4433], ["Ga", 0.8333, 0.5, 0.4433], ["Ga", 0.0, 0.8333, 0.4433], ["Ga", 1.0, 0.3333, 0.4433], ["N", 0.0, 0.5, 0.4293], ["N", 0.1667, 0.8333, 0.4293], ["N", 0.0, 0.0, 0.4293], ["N", 0.1667, 0.3333, 0.4293], ["N", 0.3333, 0.6667, 0.4293], ["N", 0.3333, 0.1667, 0.4293], ["N", 0.5, 0.5, 0.4293], ["N", 0.6667, 0.8333, 0.4293], ["N", 0.5, 0.0, 0.4293], ["N", 0.6667, 0.3333, 0.4293], ["N", 0.8333, 0.6667, 0.4293], ["N", 0.8333, 0.1667, 0.4293], ["Ga", 0.0, 0.5, 0.3865], ["Ga", 0.1667, 0.8333, 0.3865], ["Ga", 0.0, 0.0, 0.3865], ["Ga", 0.1667, 0.3333, 0.3865], ["Ga", 0.3333, 0.6667, 0.3865], ["Ga", 0.3333, 0.1667, 0.3865], ["Ga", 0.5, 0.5, 0.3865], ["Ga", 0.6667, 0.8333, 0.3865], ["Ga", 0.5, 0.0, 0.3865], ["Ga", 0.6667, 0.3333, 0.3865], ["Ga", 0.8333, 0.6667, 0.3865], ["Ga", 0.8333, 0.1667, 0.3865], ["N", 0.1667, 0.6667, 0.3725], ["N", 0.3333, 1.0, 0.3725], ["N", 0.1667, 0.1667, 0.3725], ["N", 0.3333, 0.5, 0.3725], ["N", 0.5, 0.8333, 0.3725], ["N", 0.5, 0.3333, 0.3725], ["N", 0.6667, 0.6667, 0.3725], ["N", 0.8333, 1.0, 0.3725], ["N", 0.6667, 0.1667, 0.3725], ["N", 0.8333, 0.5, 0.3725], ["N", 0.0, 0.8333, 0.3725], ["N", 1.0, 0.3333, 0.3725], ["H", 0.3333, 1.0, 0.3502], ["H", 0.1667, 0.1667, 0.3502], ["H", 0.3333, 0.5, 0.3502], ["H", 0.5, 0.8333, 0.3502], ["H", 0.6667, 0.6667, 0.3502], ["H", 0.6667, 0.1667, 0.3502], ["H", 0.8333, 0.5, 0.3502], ["H", 0.0, 0.8333, 0.3502], ["H", 1.0, 0.3333, 0.3502], ["Ga", 0.9903, 0.4877, 0.9998], ["Ga", 0.1686, 0.8292, 0.9996], ["Ga", 0.0043, 0.9995, 0.0006], ["Ga", 0.1629, 0.3262, 0.0026], ["Ga", 0.3211, 0.6557, 0.9985], ["Ga", 0.3358, 0.1687, 0.001], ["Ga", 0.509, 0.5019, 1.0], ["Ga", 0.6648, 0.8298, 0.002], ["Ga", 0.499, 0.9962, 0.0001], ["Ga", 0.6618, 0.3312, 0.9994], ["Ga", 0.8364, 0.6699, 0.9994], ["Ga", 0.8291, 0.1605, 0.9994], ["N", 0.1593, 0.6578, 0.0141], ["N", 0.3345, 0.9993, 0.0136], ["N", 0.1674, 0.1631, 0.0156], ["N", 0.3359, 0.4973, 0.0126], ["N", 0.4925, 0.8246, 0.0134], ["N", 0.5006, 0.3339, 0.0149], ["N", 0.6713, 0.6688, 0.0151], ["N", 0.835, 0.9979, 0.0135], ["N", 0.6644, 0.1637, 0.0141], ["N", 0.8288, 0.5001, 0.0134], ["N", 0.0031, 0.8328, 0.0142], ["N", 0.9956, 0.3247, 0.015], ["Ga", 0.1655, 0.6654, 0.0565], ["Ga", 0.3335, 1.0, 0.0565], ["Ga", 0.1668, 0.1659, 0.0575], ["Ga", 0.3345, 0.5005, 0.0563], ["Ga", 0.4982, 0.8319, 0.0565], ["Ga", 0.5005, 0.3336, 0.057], ["Ga", 0.6678, 0.6668, 0.0572], ["Ga", 0.8343, 0.0006, 0.0566], ["Ga", 0.6664, 0.1667, 0.0566], ["Ga", 0.8326, 0.5004, 0.0563], ["Ga", 0.0004, 0.833, 0.0567], ["Ga", 0.9988, 0.3322, 0.0571], ["N", 0.0, 0.5, 0.0708], ["N", 0.1667, 0.8333, 0.0708], ["N", 0.0, 0.0, 0.0708], ["N", 0.1667, 0.3333, 0.0708], ["N", 0.3333, 0.6667, 0.0708], ["N", 0.3333, 0.1667, 0.0708], ["N", 0.5, 0.5, 0.0708], ["N", 0.6667, 0.8333, 0.0708], ["N", 0.5, 0.0, 0.0708], ["N", 0.6667, 0.3333, 0.0708], ["N", 0.8333, 0.6667, 0.0708], ["N", 0.8333, 0.1667, 0.0708], ["Ga", 0.0, 0.5, 0.1136], ["Ga", 0.1667, 0.8333, 0.1136], ["Ga", 0.0, 0.0, 0.1136], ["Ga", 0.1667, 0.3333, 0.1136], ["Ga", 0.3333, 0.6667, 0.1136], ["Ga", 0.3333, 0.1667, 0.1136], ["Ga", 0.5, 0.5, 0.1136], ["Ga", 0.6667, 0.8333, 0.1136], ["Ga", 0.5, 0.0, 0.1136], ["Ga", 0.6667, 0.3333, 0.1136], ["Ga", 0.8333, 0.6667, 0.1136], ["Ga", 0.8333, 0.1667, 0.1136], ["N", 0.1667, 0.6667, 0.1276], ["N", 0.3333, 1.0, 0.1276], ["N", 0.1667, 0.1667, 0.1276], ["N", 0.3333, 0.5, 0.1276], ["N", 0.5, 0.8333, 0.1276], ["N", 0.5, 0.3333, 0.1276], ["N", 0.6667, 0.6667, 0.1276], ["N", 0.8333, 1.0, 0.1276], ["N", 0.6667, 0.1667, 0.1276], ["N", 0.8333, 0.5, 0.1276], ["N", 0.0, 0.8333, 0.1276], ["N", 1.0, 0.3333, 0.1276], ["Ga", 0.1667, 0.6667, 0.1704], ["Ga", 0.3333, 1.0, 0.1704], ["Ga", 0.1667, 0.1667, 0.1704], ["Ga", 0.3333, 0.5, 0.1704], ["Ga", 0.5, 0.8333, 0.1704], ["Ga", 0.5, 0.3333, 0.1704], ["Ga", 0.6667, 0.6667, 0.1704], ["Ga", 0.8333, 1.0, 0.1704], ["Ga", 0.6667, 0.1667, 0.1704], ["Ga", 0.8333, 0.5, 0.1704], ["Ga", 0.0, 0.8333, 0.1704], ["Ga", 1.0, 0.3333, 0.1704], ["N", 0.0, 0.5, 0.1844], ["N", 0.1667, 0.8333, 0.1844], ["N", 0.0, 0.0, 0.1844], ["N", 0.1667, 0.3333, 0.1844], ["N", 0.3333, 0.6667, 0.1844], ["N", 0.3333, 0.1667, 0.1844], ["N", 0.5, 0.5, 0.1844], ["N", 0.6667, 0.8333, 0.1844], ["N", 0.5, 0.0, 0.1844], ["N", 0.6667, 0.3333, 0.1844], ["N", 0.8333, 0.6667, 0.1844], ["N", 0.8333, 0.1667, 0.1844], ["Ga", 0.0, 0.5, 0.2273], ["Ga", 0.1667, 0.8333, 0.2273], ["Ga", 0.0, 0.0, 0.2273], ["Ga", 0.1667, 0.3333, 0.2273], ["Ga", 0.3333, 0.6667, 0.2273], ["Ga", 0.3333, 0.1667, 0.2273], ["Ga", 0.5, 0.5, 0.2273], ["Ga", 0.6667, 0.8333, 0.2273], ["Ga", 0.5, 0.0, 0.2273], ["Ga", 0.6667, 0.3333, 0.2273], ["Ga", 0.8333, 0.6667, 0.2273], ["Ga", 0.8333, 0.1667, 0.2273], ["N", 0.1667, 0.6667, 0.2413], ["N", 0.3333, 1.0, 0.2413], ["N", 0.1667, 0.1667, 0.2413], ["N", 0.3333, 0.5, 0.2413], ["N", 0.5, 0.8333, 0.2413], ["N", 0.5, 0.3333, 0.2413], ["N", 0.6667, 0.6667, 0.2413], ["N", 0.8333, 1.0, 0.2413], ["N", 0.6667, 0.1667, 0.2413], ["N", 0.8333, 0.5, 0.2413], ["N", 0.0, 0.8333, 0.2413], ["N", 1.0, 0.3333, 0.2413], ["H", 0.3333, 1.0, 0.2636], ["H", 0.1667, 0.1667, 0.2636], ["H", 0.3333, 0.5, 0.2636], ["H", 0.5, 0.8333, 0.2636], ["H", 0.6667, 0.6667, 0.2636], ["H", 0.6667, 0.1667, 0.2636], ["H", 0.8333, 0.5, 0.2636], ["H", 0.0, 0.8333, 0.2636], ["H", 1.0, 0.3333, 0.2636], ["Sc", 0.4991, 0.3539, 0.9334], ["Sc", 0.5376, 0.1897, 0.6803], ["O", 0.9661, 0.5604, 0.8118], ["O", 0.5019, 0.2421, 0.7188], ["O", 0.0472, 0.3384, 0.8013], ["O", 0.5376, 0.6408, 0.7614], ["Al", 0.0994, 0.2283, 0.781], ["O", 0.6861, 0.9009, 0.7658], ["O", 0.9369, 0.9312, 0.8559], ["O", 0.5177, 0.2167, 0.8454], ["Al", 0.4413, 0.5925, 0.8434], ["N", 0.6095, 0.7637, 0.8468], ["O", 0.9536, 0.1318, 0.755], ["O", 0.5038, 0.5608, 0.6507], ["O", 0.7961, 0.2877, 0.9094], ["O", 0.9434, 0.4296, 0.9624], ["O", 0.5943, 0.6509, 0.6985], ["Sc", 0.3461, 0.8647, 0.7741], ["O", 0.6443, 0.3077, 0.9593], ["Al", 0.7865, 0.5061, 0.8025], ["O", 0.0282, 0.74, 0.7476], ["O", 0.6053, 0.9092, 0.9075], ["O", 0.1293, 0.3538, 0.6519], ["Sc", 0.1217, 0.5122, 0.6813], ["Al", 0.0294, 0.8526, 0.9447], ["O", 0.7536, 0.5103, 0.7635], ["N", 0.2506, 0.3531, 0.7579], ["Al", 0.9681, 0.4196, 0.8995], ["O", 0.9739, 0.4309, 0.8608], ["Al", 0.6436, 0.9594, 0.9432], ["O", 0.7898, 0.0005, 0.706], ["Al", 0.7897, 0.2948, 0.9469], ["O", 0.2748, 0.6497, 0.7697], ["O", 0.3619, 0.4291, 0.9255], ["Al", 0.1739, 0.0629, 0.6754], ["Sc", 0.6221, 0.8045, 0.7252], ["O", 0.6878, 0.152, 0.694], ["O", 0.2008, 0.8576, 0.8015], ["O", 0.0861, 0.9023, 0.9087], ["O", 0.6653, 0.8265, 0.9611], ["Al", 0.3438, 0.8139, 0.6733], ["O", 0.2175, 0.1828, 0.9075], ["Sc", 0.5913, 0.1579, 0.8827], ["O", 0.8475, 0.137, 0.6537], ["O", 0.7731, 0.1277, 0.9592], ["O", 0.7998, 0.0818, 0.8112], ["Al", 0.823, 0.5113, 0.6694], ["O", 0.9995, 0.3126, 0.7047], ["Al", 0.6732, 0.6859, 0.6645], ["Al", 0.0322, 0.8611, 0.8721], ["Al", 0.3618, 0.539, 0.7722], ["O", 0.9308, 0.6903, 0.8626], ["O", 0.6885, 0.8488, 0.653], ["Al", 0.1839, 0.1764, 0.9453], ["O", 0.8587, 0.7271, 0.9585], ["O", 0.0929, 0.0943, 0.8045], ["Al", 0.149, 0.6634, 0.937], ["N", 0.2056, 0.9996, 0.8561], ["Al", 0.3479, 0.9262, 0.9366], ["O", 0.194, 0.7121, 0.8487], ["Al", 0.3063, 0.9188, 0.8352], ["Al", 0.2275, 0.4499, 0.94], ["Al", 0.7922, 0.0795, 0.7736], ["Al", 0.6897, 0.6911, 0.9441], ["Sc", 0.0428, 0.8761, 0.7853], ["O", 0.3144, 0.9485, 0.7377], ["O", 0.7489, 0.185, 0.751], ["Al", 0.5564, 0.3855, 0.8571], ["O", 0.431, 0.924, 0.8636], ["Sc", 0.1471, 0.5464, 0.8033], ["O", 0.1472, 0.2988, 0.9626], ["Al", 0.0218, 0.1936, 0.6704], ["Al", 0.0918, 0.0824, 0.8423], ["Al", 0.1555, 0.8216, 0.7199], ["Sc", 0.2583, 0.38, 0.8836], ["Al", 0.4272, 0.6147, 0.6812], ["O", 0.4225, 0.4258, 0.855], ["N", 0.8355, 0.7476, 0.7987], ["O", 0.1125, 0.4005, 0.9104], ["O", 0.2475, 0.5985, 0.9592], ["Sc", 0.6176, 0.9587, 0.8352], ["O", 0.5793, 0.5288, 0.962], ["O", 0.0962, 0.9146, 0.6983], ["O", 0.8039, 0.6506, 0.6528], ["N", 0.3753, 0.6199, 0.879], ["Sc", 0.9221, 0.2418, 0.8386], ["O", 0.3416, 0.1509, 0.6572], ["Al", 0.6863, 0.0048, 0.6727], ["O", 0.6734, 0.3567, 0.6551], ["O", 0.0165, 0.5853, 0.9122], ["Sc", 0.9824, 0.9927, 0.7247], ["O", 0.6691, 0.6907, 0.9074], ["O", 0.5728, 0.3445, 0.8943], ["O", 0.7241, 0.1357, 0.8589], ["O", 0.7062, 0.3153, 0.7986], ["O", 0.0377, 0.0492, 0.6517], ["O", 0.3978, 0.0686, 0.913], ["O", 0.3384, 0.5473, 0.8117], ["O", 0.6898, 0.5102, 0.8343], ["Sc", 0.7795, 0.7325, 0.841], ["Sc", 0.6495, 0.3032, 0.754], ["Al", 0.5409, 0.1761, 0.809], ["O", 0.3174, 0.6538, 0.6547], ["Al", 0.8516, 0.6382, 0.7369], ["N", 0.1338, 0.1727, 0.7003], ["O", 0.0909, 0.2316, 0.8567], ["O", 0.8306, 0.5353, 0.7063], ["O", 0.0487, 0.0119, 0.96], ["O", 0.2399, 0.8606, 0.6521], ["Al", 0.3213, 0.7493, 0.8776], ["Al", 0.253, 0.0561, 0.8942], ["Al", 0.5715, 0.7514, 0.8885], ["O", 0.8066, 0.7778, 0.7377], ["O", 0.4607, 0.2019, 0.777], ["O", 0.4916, 0.9598, 0.9594], ["O", 0.9714, 0.5113, 0.6539], ["O", 0.2817, 0.4947, 0.7016], ["N", 0.475, 0.9852, 0.8081], ["N", 0.1722, 0.8235, 0.9583], ["Al", 0.0067, 0.5982, 0.8495], ["O", 0.4808, 0.8035, 0.6957], ["O", 0.2903, 0.7799, 0.914], ["Sc", 0.3262, 0.1507, 0.7452], ["O", 0.34, 0.2005, 0.9614], ["Al", 0.8277, 0.1794, 0.7177], ["Al", 0.1825, 0.3341, 0.7205], ["Al", 0.7129, 0.7537, 0.7737], ["O", 0.5183, 0.9866, 0.6559], ["O", 0.1975, 0.7112, 0.6992], ["O", 0.1227, 0.0226, 0.7537]]}, "definitions": "The barrier for holes is the channel's valence edge less the insulator's, and that for electrons is the insulator's conduction edge less the channel's. By our own rule, the glass's valence edge passes over one filled level for every 20 anions, which in oxides usually puts it 0.2 to 0.7 eV under the highest, and with nitrogen can put it further. Its conduction edge passes over up to as many empty levels that are spread over fewer than ten atoms.", "run_times": ["r²SCAN and HSE06 on the channel's crystal (4 atoms): 11 s on 16 vCPUs (Intel Xeon).", "melt, quench and vibrations of the glass with PET-MAD, 6 runs (119 atoms): 2,479 to 2,746 s each on 4 vCPUs (AMD EPYC).", "r²SCAN relaxation of the glass in the DFT code, 6 runs (119 atoms): 122 to 340 s each on 16 vCPUs (AMD EPYC, Intel Xeon).", "levels of the glass in the DFT code, once with HSE06 and twice with dielectric-dependent PBE0, 6 runs (119 atoms): 233 to 469 s each on 16 vCPUs (AMD EPYC, Intel Xeon).", "melt and quench of the insulator on the channel with PET-MAD, 10 runs (298 atoms): 1,016 to 2,719 s each on 16 vCPUs (AMD EPYC, Intel Xeon).", "r²SCAN relaxation of the stack in the DFT code, 10 runs (388 atoms): 263 to 767 s each on 16 vCPUs (AMD EPYC, Intel Xeon)."]}